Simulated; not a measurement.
{"formula": "Sc2MnSi2", "space_group": "P4/mbm", "property": "electric field gradients and quadrupole couplings", "method": {"name": "r²SCAN", "program": "dft", "known_error": "In our tests on 74 crystals, none a known magnet or with a U, 83 quadrupole couplings lay typically 10% from the measured ones, but small ones can be far off, and in four salts with nearly degenerate d orbitals Fe's Mössbauer splittings were mostly 1.6 to 3 times too large."}, "notes": ["The gradients are for atoms at rest. Vzz is the tensor's principal value of largest size. A coupling is the size of eQVzz/h, for the isotope's tabulated quadrupole moment Q (Stone, IAEA, INDC(NDS)-0833, 2021).", "The gradients are those of the magnetic state, whose order, uneven filling of the orbitals or slight distortion can give a site a gradient or an asymmetry that the structure's symmetry forbids. Where it makes a site's atoms differ, the largest is given. An NQR line leaves out the hyperfine field of that order, which would split it.", "The remaining notes are on the crystal's structure and ground state.", "r²SCAN can give a metal moments that are too large, or that the real one lacks, and can choose the wrong order."], "caution": "Some of these results are doubtful; see the notes after them.", "values": {"sites": {"Sc": {"Vzz_1e21_V_per_m2": 0.66, "asymmetry": 0.94, "Vzz_axis": "at right angles to c", "isotope": "45Sc", "quadrupole_coupling_size_MHz": 3.53, "highest_NQR_line_MHz": 0.684}, "Mn": {"Vzz_1e21_V_per_m2": 4.31, "asymmetry": 0.0, "isotope": "55Mn", "quadrupole_coupling_size_MHz": 34.4, "highest_NQR_line_MHz": 10.3}, "Si": {"Vzz_1e21_V_per_m2": -2.45, "asymmetry": 1.0}}}, "structure": {"cell": {"a": 6.504, "c": 4.058}, "sites": [["Sc", "4g", 0.1718, 0.6718, 0], ["Mn", "2b", 0, 0, 0.5], ["Si", "4h", 0.3678, 0.8678, 0.5]], "relaxed_in": "r²SCAN", "starting_structure": "a calculated one from the Alexandria database"}, "ground_state": {"method": "r²SCAN", "program": "dft", "energy_above_hull_meV_per_atom": 21, "magnetic_order": "antiferromagnetic"}, "notes_on_the_results": {"notes": ["At Mn and Si, a coarser mesh of k-points may change the gradient by up to a quarter, or by 0.04 × 10²¹ V/m² where it is small.", "Where the asymmetry is near 1, Vzz's sign and axis say little.", "The remaining notes are on the crystal's structure and ground state.", "Another structure of this formula, one built by analogy with a form of Sc₂FeSi₂, in space group C2/m, lies 20 meV per atom below the crystal."]}, "run_times": {"this_property": ["r²SCAN single point with electric field gradients, 2 runs (10 atoms, spin-polarised): 40 s (1,078 k-points) and 58 s (2,268 k-points) on 16 vCPUs (Intel Xeon)."]}}